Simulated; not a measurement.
{"formula": "La8PdGe2", "space_group": "C2/m", "property": "Bader charges", "method": {"name": "r²SCAN, with Bader's analysis of the density", "program": "our DFT code", "known_error": "In our tests on over 100 crystals, our DFT code's and VASP's mean charges of an element differed by 0.01 e in the median, and by about 0.3 e at most, in perchlorates, where our DFT code's match a calculation with all the electrons."}, "notes": ["Sites are numbered by element in the order of the structure's list, and are given only where an element's atoms differ by 0.05 e or more.", "A Bader charge is not an oxidation state: in a salt it's usually smaller, and in an alloy it also counts how the atoms share the space.", "Our own script averages the atoms' charges, and gives any maximum of the density on a bond between two like atoms of a non-metal or metalloid to those atoms.", "Electrons between the atoms, as in an electride, count as an atom's unless the density has a maximum there."], "caution": "The crystal's structure or ground state is in some doubt; see the notes after the results.", "values": {"mean_charges_e": {"La": 0.71, "Pd": -1.91, "Ge": -1.9}, "charges_of_unlike_sites_e": {"La1": 0.39, "La2": 1.06, "La3": 0.6, "La4": 0.81}, "mean_basin_volumes_Å3": {"La": 29.8, "Pd": 33.7, "Ge": 34.0}}, "structure": {"cell": {"a": 19.21, "b": 4.779, "c": 7.593, "beta": 102.74}, "sites": [["La", "4i", 0.0893, 0, 0.4744], ["La", "4i", 0.1616, 0, 1.0011], ["La", "4i", 0.2868, 0, 0.6565], ["La", "4i", 0.4836, 0, 0.2217], ["Pd", "2a", 0, 0, 0], ["Ge", "4i", 0.3196, 0, 0.2626]], "relaxed_in": "r²SCAN", "starting_structure": "a calculated one from the Alexandria database"}, "ground_state": {"method": "r²SCAN", "program": "our DFT code", "energy_above_hull_meV_per_atom": 78, "magnetic_order": "antiferromagnetic", "kind_of_order_is_decided_in_this_method": false}, "notes_on_the_results": {"notes": ["The remaining notes are on the crystal's structure and ground state.", "The magnetic order is undecided, since the lowest states are too close to rank with confidence. DFT often gives a metal weak moments that the real one lacks, so this one's may not be real."]}, "run_times": {"this_property": ["Our DFT code, r²SCAN single point with Bader charges, 2 runs (22 atoms, 144 k-points, spin-polarised): 4.0 to 7.7 min each on 16 vCPUs (AMD EPYC)."]}}